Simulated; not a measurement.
{"series": "Capture at the levels of Te_O in monoclinic HfO₂", "what_changes": "the charge", "about": "These values are gathered from the members' own records, and the series may have further members that aren't given here. A pair of members is compared in the methods that have both. The methods disagree on it if two put it in opposite orders, each by more than any stated margin, and it's otherwise too close to tell if one is within that margin. Signs are counted likewise. A percentage is null where the mean size is within the margin. Agreement between methods doesn't show that they're right.", "quantities": [{"quantity": "the level above the valence band, in eV", "methods_and_checks": ["DFT, in supercells of 120 to 224 sites, with the screened hybrid HSE06, r²SCAN with 1/ε∞ of exact exchange (DD-r²SCAN), the middle-range hybrid HISS and plain r²SCAN. Each has its own band edges and its own curves, along the line between the two charges' minima. A small v is a vacancy. HSE06's levels passed their lab check, missing 55 measured ones, mostly in Si, Ge and GaN, by 0.13 eV on average (10% of the gap), while HISS's and r²SCAN's failed it. HSE06's differences within a host missed by 0.14 eV, nearly their own mean size, its only three in oxides were about 0.4 eV too shallow, and no gate oxide or silicon nitride was checked."], "members": [{"member": "(+6/+5)", "note": "It lies on site 1 of O's 2 kinds (4 Hf at a mean 2.20 Å in the crystal). +5 is never the stable charge. Its own record has further notes. In Te_O(+6), Te has left its site. In Te_O(+5), Te has left its site.", "HSE06": 1.18, "DD-r²SCAN": 1.55, "HISS": 1.72, "r²SCAN": 0.64}, {"member": "(+4/+3)", "note": "It lies on site 1 of O's 2 kinds (4 Hf at a mean 2.20 Å in the crystal). +3 is never the stable charge. Its own record has further notes. In Te_O(+4), Te has left its site. In Te_O(+3), Te has left its site.", "HSE06": 2.92, "DD-r²SCAN": 3.31, "HISS": 3.52, "r²SCAN": 2.08}, {"member": "(+2/+1)", "note": "It lies on site 2 of O's 2 kinds (3 Hf at a mean 2.08 Å in the crystal). +1 is never the stable charge. Its own record has further notes. In Te_O(+2), Te has left its site. In Te_O(+1), Te has left its site.", "HSE06": 3.13, "DD-r²SCAN": 3.46, "HISS": 3.68, "r²SCAN": 2.27}, {"member": "(+1/0)", "note": "It lies on site 2 of O's 2 kinds (3 Hf at a mean 2.08 Å in the crystal). +1 is never the stable charge. Its own record has further notes. In Te_O(+1), Te has left its site.", "HSE06": 2.67, "DD-r²SCAN": 3.09, "HISS": 3.18}, {"member": "(0/-1)", "note": "It lies on site 2 of O's 2 kinds (3 Hf at a mean 2.08 Å in the crystal).", "HSE06": 5.38, "DD-r²SCAN": 5.89, "HISS": 6.13, "r²SCAN": 4.54}]}, {"quantity": "the mean of the two charges' relaxation energies, in eV", "methods_and_checks": ["DFT, in supercells of 120 to 224 sites, with the screened hybrid HSE06, r²SCAN with 1/ε∞ of exact exchange (DD-r²SCAN), the middle-range hybrid HISS and plain r²SCAN. Each has its own band edges and its own curves, along the line between the two charges' minima. A small v is a vacancy. These missed their lab check: 20 in HSE06, mostly in GaN, were too large by 0.17 eV on average (53% of their mean), as an offset and not a factor, though changes within a host were good to 28%."], "members": [{"member": "(+6/+5)", "note": "It lies on site 1 of O's 2 kinds (4 Hf at a mean 2.20 Å in the crystal). +5 is never the stable charge. Its own record has further notes. In Te_O(+6), Te has left its site. In Te_O(+5), Te has left its site.", "HSE06": 1.98, "DD-r²SCAN": 2.09, "HISS": 2.23, "r²SCAN": 1.76}, {"member": "(+4/+3)", "note": "It lies on site 1 of O's 2 kinds (4 Hf at a mean 2.20 Å in the crystal). +3 is never the stable charge. Its own record has further notes. In Te_O(+4), Te has left its site. In Te_O(+3), Te has left its site.", "HSE06": 1.51, "DD-r²SCAN": 1.57, "HISS": 1.64, "r²SCAN": 1.42}, {"member": "(+2/+1)", "note": "It lies on site 2 of O's 2 kinds (3 Hf at a mean 2.08 Å in the crystal). +1 is never the stable charge. Its own record has further notes. In Te_O(+2), Te has left its site. In Te_O(+1), Te has left its site.", "DD-r²SCAN": 1.79, "HISS": 1.87, "r²SCAN": 1.56}, {"member": "(+1/0)", "note": "It lies on site 2 of O's 2 kinds (3 Hf at a mean 2.08 Å in the crystal). +1 is never the stable charge. Its own record has further notes. In Te_O(+1), Te has left its site.", "HSE06": 1.05, "HISS": 1.12}, {"member": "(0/-1)", "note": "It lies on site 2 of O's 2 kinds (3 Hf at a mean 2.08 Å in the crystal). HSE06's, DD-r²SCAN's, HISS's and r²SCAN's rest on an extended curve.", "HSE06": 0.8, "HISS": 0.92, "r²SCAN": 0.69}]}, {"quantity": "the classical barrier to capturing an electron, in eV, where the level is in the gap and the curves give one under 2.5", "methods_and_checks": ["DFT, in supercells of 120 to 224 sites, with the screened hybrid HSE06, r²SCAN with 1/ε∞ of exact exchange (DD-r²SCAN), the middle-range hybrid HISS and plain r²SCAN. Each has its own band edges and its own curves, along the line between the two charges' minima. A small v is a vacancy. These missed their lab check: half of 16 in HSE06 were 0.12 to 2.3 eV where the measured activation energy is under 0.09, so a high one doesn't show that the real capture is slow."], "members": [{"member": "(+6/+5)", "note": "It lies on site 1 of O's 2 kinds (4 Hf at a mean 2.20 Å in the crystal). +5 is never the stable charge. Its own record has further notes. In Te_O(+6), Te has left its site. In Te_O(+5), Te has left its site. HSE06's is over 2.5."}, {"member": "(+4/+3)", "note": "It lies on site 1 of O's 2 kinds (4 Hf at a mean 2.20 Å in the crystal). +3 is never the stable charge. Its own record has further notes. In Te_O(+4), Te has left its site. In Te_O(+3), Te has left its site. HSE06's, DD-r²SCAN's, HISS's and r²SCAN's rest on an extended curve."}, {"member": "(+2/+1)", "note": "It lies on site 2 of O's 2 kinds (3 Hf at a mean 2.08 Å in the crystal). +1 is never the stable charge. Its own record has further notes. In Te_O(+2), Te has left its site. In Te_O(+1), Te has left its site. HSE06's, DD-r²SCAN's, HISS's and r²SCAN's rest on an extended curve.", "r²SCAN": 0.09}, {"member": "(+1/0)", "note": "It lies on site 2 of O's 2 kinds (3 Hf at a mean 2.08 Å in the crystal). +1 is never the stable charge. Its own record has further notes. In Te_O(+1), Te has left its site. DD-r²SCAN's rests on an extended curve."}, {"member": "(0/-1)", "note": "It lies on site 2 of O's 2 kinds (3 Hf at a mean 2.08 Å in the crystal). HSE06's, DD-r²SCAN's, HISS's and r²SCAN's rest on an extended curve.", "HSE06": 0.05, "DD-r²SCAN": 0.0, "HISS": 0.05}]}, {"quantity": "the classical barrier to capturing a hole, in eV, where the level is in the gap and the curves give one under 2.5", "methods_and_checks": ["DFT, in supercells of 120 to 224 sites, with the screened hybrid HSE06, r²SCAN with 1/ε∞ of exact exchange (DD-r²SCAN), the middle-range hybrid HISS and plain r²SCAN. Each has its own band edges and its own curves, along the line between the two charges' minima. A small v is a vacancy. These missed their lab check: half of 16 in HSE06 were 0.12 to 2.3 eV where the measured activation energy is under 0.09, so a high one doesn't show that the real capture is slow."], "members": [{"member": "(+6/+5)", "note": "It lies on site 1 of O's 2 kinds (4 Hf at a mean 2.20 Å in the crystal). +5 is never the stable charge. Its own record has further notes. In Te_O(+6), Te has left its site. In Te_O(+5), Te has left its site.", "DD-r²SCAN": 0.03, "HISS": 0.04}, {"member": "(+4/+3)", "note": "It lies on site 1 of O's 2 kinds (4 Hf at a mean 2.20 Å in the crystal). +3 is never the stable charge. Its own record has further notes. In Te_O(+4), Te has left its site. In Te_O(+3), Te has left its site.", "r²SCAN": 0.08}, {"member": "(+2/+1)", "note": "It lies on site 2 of O's 2 kinds (3 Hf at a mean 2.08 Å in the crystal). +1 is never the stable charge. Its own record has further notes. In Te_O(+2), Te has left its site. In Te_O(+1), Te has left its site."}, {"member": "(+1/0)", "note": "It lies on site 2 of O's 2 kinds (3 Hf at a mean 2.08 Å in the crystal). +1 is never the stable charge. Its own record has further notes. In Te_O(+1), Te has left its site. DD-r²SCAN's and HISS's rest on an extended curve."}, {"member": "(0/-1)", "note": "It lies on site 2 of O's 2 kinds (3 Hf at a mean 2.08 Å in the crystal). HSE06's is over 2.5."}]}]}